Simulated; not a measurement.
{"series": "Ions by the loss of Br from TiClₙBr, in the gas", "what_changes": "the number of Cl ligands, n", "about": "These values are gathered from the members' own records, and the series may have further members that aren't given here. A pair of members is compared in the methods that have both. The methods disagree on it if two put it in opposite orders, each by more than any stated margin, and it's otherwise too close to tell if one is within that margin. Signs are counted likewise. A percentage is null where the mean size is within the margin. Agreement between methods doesn't show that they're right.", "quantities": [{"quantity": "the threshold at 0 K of dissociative attachment, with the electron on what is lost, in eV", "methods_and_checks": ["A threshold is the least energy that an electron has to bring for the parts at rest, with no barrier or resonance calculated, and a negative one means that the step gives out energy. Single points in PySCF, in a triple-zeta basis with diffuse functions (quadruple zeta for CCSD(T)), on ωB97X-D3(BJ) structures, with a shared spin–orbit shift and, unless the value is vertical, zero-point energy. A member may never have been made. Each ion has the lowest form that any start reached. Other isomers weren't searched for, and may lie lower. Thresholds of attachment aren't checked against measurements."], "members": [{"member": "e⁻ + TiBr → Ti + Br⁻", "note": "The methods disagree on the spin of Ti: the quintet is lower in r²SCAN-D4, by up to 0.37 eV. The relaxed Ti is taken as the triplet in every method.", "ωB97M-V": 0.38, "PBE0-D3(BJ)": 0.82, "r²SCAN-D4": 1.21, "B2GP-PLYP-D3(BJ)": 0.42, "CCSD(T)": 0.31}, {"member": "e⁻ + TiClBr → TiCl + Br⁻", "ωB97M-V": 1.06, "PBE0-D3(BJ)": 1.04, "r²SCAN-D4": 1.04, "B2GP-PLYP-D3(BJ)": 1.2, "CCSD(T)": 1.23}, {"member": "e⁻ + TiCl2Br → TiCl2 + Br⁻", "ωB97M-V": 0.4, "PBE0-D3(BJ)": 0.55, "r²SCAN-D4": 0.73, "B2GP-PLYP-D3(BJ)": 0.6, "CCSD(T)": 0.62}, {"member": "e⁻ + TiCl3Br → TiCl3 + Br⁻", "note": "ωB97M-V is 0.42 eV from CCSD(T) for this value, so the main value is unsure. CCSD(T) is unsure, since its triples move it by 0.69 eV for this value.", "ωB97M-V": -0.38, "PBE0-D3(BJ)": -0.12, "r²SCAN-D4": 0.19, "B2GP-PLYP-D3(BJ)": 0.18, "CCSD(T)": 0.03}], "agreement": {"margin": 0.05, "all methods": {"on_each_member's_sign": {"agree": 3, "disagree": 1}, "on_each_pair's_order": {"agree": 4, "disagree": 2}}, "PBE0-D3(BJ) against ωB97M-V": {"on_each_member's_sign": {"agree": 4, "disagree": 0}, "on_each_pair's_order": {"agree": 5, "disagree": 0, "too_close_to_tell": 1}, "mean_difference": 0.207, "mean_absolute_difference_as_percent_of_the_mean_size": 39.2, "mean_absolute_difference_in_changes_between_members_as_percent_of_their_mean_size": 34.3}, "r²SCAN-D4 against ωB97M-V": {"on_each_member's_sign": {"agree": 3, "disagree": 1}, "on_each_pair's_order": {"agree": 4, "disagree": 1, "too_close_to_tell": 1}, "mean_difference": 0.427, "mean_absolute_difference_as_percent_of_the_mean_size": 78.8, "mean_absolute_difference_in_changes_between_members_as_percent_of_their_mean_size": 64.3}, "B2GP-PLYP-D3(BJ) against ωB97M-V": {"on_each_member's_sign": {"agree": 3, "disagree": 1}, "on_each_pair's_order": {"agree": 5, "disagree": 0, "too_close_to_tell": 1}, "mean_difference": 0.235, "mean_absolute_difference_as_percent_of_the_mean_size": 42.3, "mean_absolute_difference_in_changes_between_members_as_percent_of_their_mean_size": 37.3}, "CCSD(T) against ωB97M-V": {"on_each_member's_sign": {"agree": 3, "disagree": 0, "too_close_to_tell": 1}, "on_each_pair's_order": {"agree": 5, "disagree": 0, "too_close_to_tell": 1}, "mean_difference": 0.182, "mean_absolute_difference_as_percent_of_the_mean_size": 39.2, "mean_absolute_difference_in_changes_between_members_as_percent_of_their_mean_size": 34.3}}}, {"quantity": "the threshold at 0 K of dissociative ionisation, in eV", "methods_and_checks": ["A threshold is the least energy that an electron has to bring for the parts at rest, with no barrier or resonance calculated, and a negative one means that the step gives out energy. Single points in PySCF, in a triple-zeta basis with diffuse functions (quadruple zeta for CCSD(T)), on ωB97X-D3(BJ) structures, with a shared spin–orbit shift and, unless the value is vertical, zero-point energy. A member may never have been made. Each ion has the lowest form that any start reached. Other isomers weren't searched for, and may lie lower. The check that follows covers only the members that are marked as within it. On 16 measured thresholds of dissociative ionisation (of halomethanes, three hydrides and three carbonyls), ωB97M-V is off by a mean of 0.25 eV (2.1%), which passes the limit of 3% that was set beforehand, as do its trends."], "members": [{"member": "e⁻ + TiBr → Ti⁺ + Br + 2 e⁻", "note": "ωB97M-V is 0.44 eV from CCSD(T) for this value, so the main value is unsure. The spin–orbit shift, which is only rough for a transition metal's ions, is 0.15 eV for this value.", "ωB97M-V": 10.21, "PBE0-D3(BJ)": 10.49, "r²SCAN-D4": 10.65, "B2GP-PLYP-D3(BJ)": 10.47, "CCSD(T)": 10.65}, {"member": "e⁻ + TiClBr → TiCl⁺ + Br + 2 e⁻", "ωB97M-V": 11.2, "PBE0-D3(BJ)": 11.36, "r²SCAN-D4": 11.54, "B2GP-PLYP-D3(BJ)": 11.4, "CCSD(T)": 11.5}, {"member": "e⁻ + TiCl3Br → TiCl3⁺ + Br + 2 e⁻", "ωB97M-V": 12.02, "PBE0-D3(BJ)": 12.12, "r²SCAN-D4": 12.19, "B2GP-PLYP-D3(BJ)": 12.17, "CCSD(T)": 12.15}], "agreement": {"margin": 0.05, "all methods": {"on_each_member's_sign": {"agree": 3, "disagree": 0}, "on_each_pair's_order": {"agree": 3, "disagree": 0}}, "PBE0-D3(BJ) against ωB97M-V": {"on_each_member's_sign": {"agree": 3, "disagree": 0}, "on_each_pair's_order": {"agree": 3, "disagree": 0}, "mean_difference": 0.18, "mean_absolute_difference_as_percent_of_the_mean_size": 1.6, "mean_absolute_difference_in_changes_between_members_as_percent_of_their_mean_size": 9.9}, "r²SCAN-D4 against ωB97M-V": {"on_each_member's_sign": {"agree": 3, "disagree": 0}, "on_each_pair's_order": {"agree": 3, "disagree": 0}, "mean_difference": 0.317, "mean_absolute_difference_as_percent_of_the_mean_size": 2.8, "mean_absolute_difference_in_changes_between_members_as_percent_of_their_mean_size": 14.9}, "B2GP-PLYP-D3(BJ) against ωB97M-V": {"on_each_member's_sign": {"agree": 3, "disagree": 0}, "on_each_pair's_order": {"agree": 3, "disagree": 0}, "mean_difference": 0.203, "mean_absolute_difference_as_percent_of_the_mean_size": 1.8, "mean_absolute_difference_in_changes_between_members_as_percent_of_their_mean_size": 6.1}, "CCSD(T) against ωB97M-V": {"on_each_member's_sign": {"agree": 3, "disagree": 0}, "on_each_pair's_order": {"agree": 3, "disagree": 0}, "mean_difference": 0.29, "mean_absolute_difference_as_percent_of_the_mean_size": 2.6, "mean_absolute_difference_in_changes_between_members_as_percent_of_their_mean_size": 17.1}}}, {"quantity": "the threshold at 0 K of dissociative attachment, with the electron on what remains, in eV", "methods_and_checks": ["A threshold is the least energy that an electron has to bring for the parts at rest, with no barrier or resonance calculated, and a negative one means that the step gives out energy. Single points in PySCF, in a triple-zeta basis with diffuse functions (quadruple zeta for CCSD(T)), on ωB97X-D3(BJ) structures, with a shared spin–orbit shift and, unless the value is vertical, zero-point energy. A member may never have been made. Each ion has the lowest form that any start reached. Other isomers weren't searched for, and may lie lower. Thresholds of attachment aren't checked against measurements."], "members": [{"member": "e⁻ + TiBr → Ti⁻ + Br", "note": "The spin–orbit shift, which is only rough for a transition metal's ions, is 0.15 eV for this value.", "ωB97M-V": 3.55, "PBE0-D3(BJ)": 3.69, "r²SCAN-D4": 3.7, "B2GP-PLYP-D3(BJ)": 3.77, "CCSD(T)": 3.67}, {"member": "e⁻ + TiClBr → TiCl⁻ + Br", "ωB97M-V": 3.13, "PBE0-D3(BJ)": 3.33, "r²SCAN-D4": 3.48, "B2GP-PLYP-D3(BJ)": 3.31, "CCSD(T)": 3.21}, {"member": "e⁻ + TiCl3Br → TiCl3⁻ + Br", "note": "ωB97M-V is 0.67 eV from CCSD(T) for this value, so the main value is unsure. CCSD(T) is unsure, since its triples move it by 1.05 eV for this value.", "ωB97M-V": 0.67, "PBE0-D3(BJ)": 1.11, "r²SCAN-D4": 1.68, "B2GP-PLYP-D3(BJ)": 1.42, "CCSD(T)": 1.34}], "agreement": {"margin": 0.05, "all methods": {"on_each_member's_sign": {"agree": 3, "disagree": 0}, "on_each_pair's_order": {"agree": 3, "disagree": 0}}, "PBE0-D3(BJ) against ωB97M-V": {"on_each_member's_sign": {"agree": 3, "disagree": 0}, "on_each_pair's_order": {"agree": 3, "disagree": 0}, "mean_difference": 0.26, "mean_absolute_difference_as_percent_of_the_mean_size": 10.6, "mean_absolute_difference_in_changes_between_members_as_percent_of_their_mean_size": 10.4}, "r²SCAN-D4 against ωB97M-V": {"on_each_member's_sign": {"agree": 3, "disagree": 0}, "on_each_pair's_order": {"agree": 3, "disagree": 0}, "mean_difference": 0.503, "mean_absolute_difference_as_percent_of_the_mean_size": 20.5, "mean_absolute_difference_in_changes_between_members_as_percent_of_their_mean_size": 29.9}, "B2GP-PLYP-D3(BJ) against ωB97M-V": {"on_each_member's_sign": {"agree": 3, "disagree": 0}, "on_each_pair's_order": {"agree": 3, "disagree": 0}, "mean_difference": 0.383, "mean_absolute_difference_as_percent_of_the_mean_size": 15.6, "mean_absolute_difference_in_changes_between_members_as_percent_of_their_mean_size": 19.8}, "CCSD(T) against ωB97M-V": {"on_each_member's_sign": {"agree": 3, "disagree": 0}, "on_each_pair's_order": {"agree": 3, "disagree": 0}, "mean_difference": 0.29, "mean_absolute_difference_as_percent_of_the_mean_size": 11.8, "mean_absolute_difference_in_changes_between_members_as_percent_of_their_mean_size": 20.5}}}]}